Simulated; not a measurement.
{"formula": "Cs3Cd2F7", "space_group": "I4/mmm", "property": "Bader charges", "method": {"name": "r²SCAN, with Bader's analysis of the density", "program": "our DFT code", "known_error": "In our tests on over 100 crystals, our DFT code's and VASP's mean charges of an element differed by 0.01 e in the median, and by about 0.3 e at most, in perchlorates, where our DFT code's match a calculation with all the electrons."}, "notes": ["A Bader charge is not an oxidation state: in a salt it's usually smaller, and in an alloy it also counts how the atoms share the space.", "Our own script averages the atoms' charges, and gives any maximum of the density on a bond between two like atoms of a non-metal or metalloid to those atoms.", "The remaining notes are on the crystal's structure and ground state.", "The gap of a halide in r²SCAN is typically 25 to 35% too narrow, by our tests."], "structure": {"cell": {"a": 4.482, "c": 23.646}, "sites": [["Cs", "2a", 0, 0, 0], ["Cs", "4e", 0, 0, 0.1857], ["Cd", "4e", 0, 0, 0.4052], ["F", "2b", 0, 0, 0.5], ["F", "4e", 0, 0, 0.3118], ["F", "8g", 0, 0.5, 0.0943]], "relaxed_in": "r²SCAN", "starting_structure": "a calculated one from the Open Quantum Materials Database"}, "values": {"mean_charges_e": {"Cs": 0.91, "Cd": 1.48, "F": -0.81}, "mean_basin_volumes_Å3": {"Cs": 33.8, "Cd": 13.9, "F": 15.3}}, "ground_state": {"method": "r²SCAN", "program": "our DFT code", "energy_above_hull_meV_per_atom": 0, "magnetic_order": "none"}, "run_times": {"this_property": ["Our DFT code, r²SCAN single point with Bader charges (12 atoms, 243 k-points): 14 s on 4 vCPUs (Intel Xeon)."]}}